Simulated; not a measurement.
{"formula": "Ca6GaN5", "space_group": "P6_3/mcm", "property": "refractive index and optical absorption", "method": {"name": "r²SCAN by independent particles, moved to HSE06's gap, without excitons, local fields, phonons or spin–orbit coupling", "program": "dft", "known_error": "In our tests on 54 crystals with direct gaps over 1.2 eV, it missed the refractive index measured below the gap by 3% on average, while Abbe numbers were about a quarter too high, and absorption near the edge was often only half the measured."}, "notes": ["The onsets share the error of HSE06's gap. In our tests on 150 semiconductors to which it gave 1 to 4 eV, HSE06 missed the measured gap by 0.3 eV on average, and was up to about 1 eV too narrow in ionic ones."], "caution": "Some of these results are doubtful; see the notes after them.", "structure": {"cell": {"a": 6.287, "c": 12.13}, "sites": [["Ca", "12k", 0.4099, 0, 0.1228], ["Ga", "2a", 0, 0, 0.25], ["N", "4d", "1/3", "2/3", 0], ["N", "6g", 0.7037, 0, 0.25]], "relaxed_in": "r²SCAN", "starting_structure": "a calculated one from the Materials Project"}, "values": {"refractive_index_at_long_wavelengths": 2.23, "electronic_permittivity": 4.99, "refractive_index_at_589_nm": 2.51, "refractive_index_at_589_nm_by_polarisation": {"across c": 2.6, "along c": 2.32}, "birefringence_at_long_wavelengths": 0.105, "birefringence_at_589_nm": 0.281, "abbe_number": null, "onset_of_direct_absorption_at_1_per_μm_eV": 2.13, "onset_above_band_gap_eV": 0.5, "onset_of_direct_absorption_at_10_per_μm_eV": 2.95, "direct_absorption_at_589_nm_per_μm": 0.27, "efficiency_of_an_ideal_solar_cell_0.5_μm_thick_by_direct_absorption_percent": 14.3}, "ground_state": {"method": "r²SCAN", "program": "dft", "energy_above_hull_meV_per_atom": 0, "magnetic_order": "none"}, "notes_on_the_results": {"notes": ["Every transition is moved up by 0.63 eV, which makes the least direct gap 1.81 eV, as in HSE06. The band gap in HSE06 is 1.63 eV, and without phonons nothing is absorbed between the two.", "The transition across r²SCAN's least direct gap, at Γ, is forbidden or nearly so: its Kane energy 2|p|²/m is under 0.01 eV. The first transition at that point whose mean Kane energy is 1 eV or more lies 0.31 eV higher.", "Direct absorption that is under 1 per μm, but can still matter in a thick piece, begins at the least direct gap of 1.81 eV.", "Some polarisation reaches 1 per μm at 2.12 eV, and at 2.37 eV all of them do, a spread of 0.25 eV. By axis, it is first reached at 2.12 eV across c and 2.37 eV along c.", "Up to 9 eV, the mean ε₂, smoothed, has peaks of 1.9 at 3.0 eV, 3.6 at 4.2 eV, 7.7 at 5.4 eV and 4.9 at 7.4 eV.", "Light of 589 nm lies above the direct gap, so the index there is the real part of a complex one, which we haven't tested and which can change fast with the wavelength. The mean index rises by 0.1094 from 656 to 486 nm, for an Abbe number of 13.9, which doesn't count, since the crystal absorbs at or near those wavelengths.", "Sunlight (AM1.5G) offers 24.6 mA/cm² above the band gap of 1.63 eV, of which a film 500 nm thick on a mirror, with no reflection at its front, absorbs 11.8. With only the radiative loss of a perfect absorber with that gap, a film's efficiency would be 14.3%.", "The remaining notes are on the crystal's structure and ground state.", "At its size, the gap in r²SCAN is typically 20 to 40% too narrow, by our tests, and can be under half the real one."]}, "run_times": {"this_property": ["HSE06 single point with band energies (24 atoms, 75 k-points, bands at 1 k-point): 1.8 min on 16 vCPUs (AMD EPYC).", "r²SCAN single point with independent-particle optics, 2 runs (24 atoms, 75 k-points): 24 s (1 k-point for the optics, 93 empty bands) and 24 min (143 empty bands) on 4 vCPUs (AMD EPYC).", "Together these used 2.1 vCPU-hours."]}}